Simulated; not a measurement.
{"formula": "Sc2Ir3Ga", "space_group": "P6_3/mmc", "property": "optical response and colour of a metal", "method": {"name": "r²SCAN", "program": "dft", "known_error": "In our tests on 21 metals, its reflectance near 633 nm missed the measured one by 4 percentage points in the median, but by 19 to 28 in copper, TiN and AuAl₂, and in an earlier test by 38 in VN."}, "notes": ["The spectrum is that of independent particles, without local fields or spin–orbit coupling. The free electrons' damping isn't calculated, but taken as 0.1 eV. The transitions between bands are smeared by 0.1 eV, and their lifetimes, which would smooth peaks and dips, are left out.", "A reflectance is a flat surface's at normal incidence, and the colour is that of its mirror reflection in daylight. They and ε are means over polarisations. The film is free-standing and has that mean ε, and the sunlight is AM1.5G. The sphere is far smaller than the wavelength, and a value for a range is a mean over photon energy. The dip is the lowest clear local minimum from 390 to 750 nm, and its place is only rough.", "The lowest plasmon is taken as the first energy at which ε₁ rises through zero with an ε₂ under 2, or under 5 if that zero is sharp. The strongest peak of energy loss can lie far higher. Over 8 eV ε₁ often grazes zero, so the plasmon can be many eV wide, and another zero could have counted. Its energy hasn't been tested against measurement."], "caution": "The crystal's structure or ground state is in some doubt; see the notes after the results.", "structure": {"cell": {"a": 5.406, "c": 7.76}, "sites": [["Sc", "4f", "1/3", "2/3", 0.0604], ["Ir", "6h", 0.8286, 0.6572, 0.25], ["Ga", "2a", 0, 0, 0]], "relaxed_in": "r²SCAN", "starting_structure": "a calculated one from the Open Quantum Materials Database"}, "values": {"unscreened_plasma_energy_of_free_electrons_eV": 2.82, "least_unscreened_plasma_energy_over_polarisations_eV": 2.62, "polarisation_of_plasmon_and_onset": "along c", "lowest_plasmon_eV": 15.84, "interband_onset_eV": null, "reflectance_percent": {"450 nm": 56, "550 nm": 49, "633 nm": 52, "650 nm": 53}, "permittivity_at_633_nm": {"ε1": 0.35, "ε2": 19}, "dip_in_reflectance": {"wavelength_nm": 560, "reflectance_percent": 49}, "interband_ε2": {"0.5 eV": 83, "0.75 eV": 55, "1 eV": 45, "1.25 eV": 46, "1.5 eV": 27, "2 eV": 19, "3 eV": 18, "5 eV": 7.4}, "colour_CIELAB": {"L*": 76, "a*": 3, "b*": -5, "C*": 5}, "sunlight_absorbed_by_an_opaque_piece_percent": 40, "daylight_through_a_10_nm_film_percent": 24, "width_of_hyperbolic_range_eV": 0.0, "absorption_of_a_small_sphere_in_water_um2_per_um3": {"400 to 700 nm": 13, "700 to 1350 nm": 4.6}, "mean_interband_ε2_from_800_to_2500_nm": 49}, "ground_state": {"method": "r²SCAN", "program": "dft", "energy_above_hull_meV_per_atom": 48, "magnetic_order": "none"}, "notes_on_the_results": {"notes": ["The free electrons' plasma energy is 2.82 eV (2.6 across c and 3.2 along c). The plasmon is given for light polarised along c, where the crystal conducts best. That polarisation's ε₁ first rises through zero at 1.81 eV, but with an ε₂ of 17 that is too damped to count as a plasmon. The lowest zero that is sharp, or has little loss, is the plasmon at 15.84 eV.", "Up to 8 eV, the mean ε₂ of the transitions between bands has a local peak of 23 at 2.7 eV. For light polarised along c, the ε₂ of the transitions between bands is already over 1 at 0.3 eV, the lowest energy that is looked at, so no onset is given. A clear window, in which it stays under 1 just above the plasmon, is looked for only where the plasmon lies under 5 eV.", "At 633 nm, by axis, ε is −1.0 + 22i across c and 3.1 + 14i along c. Depending on the polarisation, it reflects 56% across c and 45% along c, a contrast of 11 points.", "The absorption of a small sphere of it in water has no strong, clear peak between 0.5 and 5 eV, but rises to 65 μm² per μm³ by 5 eV. The sphere's plasmon needs ε₁ near −3.5 and a small ε₂.", "From 6.37 eV to 7.56 eV, ε₁ is negative for one polarisation and positive for another, and that is the widest of several such stretches. But to count as hyperbolic it has to be larger in size than ε₂ in both, and no such range is 0.05 eV wide. Within that stretch it comes nearest at 7.28 eV, where ε is 1.3 + 5.9i across c and −3.2 + 3.7i along c.", "The remaining notes are on the crystal's structure and ground state.", "Another structure of this formula, one built by analogy with a form of Sc₂Rh₃Ga, in space group P-3m1, lies 36 meV per atom below the crystal."]}, "run_times": {"this_property": ["r²SCAN single point with independent-particle optics (12 atoms, 384 k-points, 197 bands, k·p interpolation between the k-points): 3.5 min on 4 vCPUs (Intel Xeon)."]}}